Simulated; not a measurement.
{"formula": "SrB6", "space_group": "Pm-3m", "property": "relaxed structure and ground state", "method": {"name": "LDA", "program": "dft", "in_general": "The crystal is relaxed with density functional theory in a plane-wave PAW code, using LDA, the local density approximation, with spin. DFT starts from a learned potential's guess (PET-MAD or PET-OMat) where that lies near the starting structure, and from the starting structure too where the guess goes far. A few collinear magnetic orders are tried wherever a moment survives, and the relaxation keeps the starting symmetry unless such an order lowers it. All this is at 0 K, for perfectly ordered crystals, without zero-point energy, spin–orbit coupling, a Hubbard U or long-range dispersion forces.", "caveats": ["Its PAW files were made for PBE, and in tests two programs' LDA formation energies typically differed by 0.01 eV per atom, and by 0.02 in oxides."]}, "values": {"volume_Å3_per_atom": 10.1, "density_g_per_cm3": 3.58, "formation_energy_eV_per_atom": -0.463, "band_gap_eV": 0.0, "magnetic_order": "none"}, "structure": {"cell": {"a": 4.135}, "sites": [["Sr", "1a", 0, 0, 0], ["B", "6f", 0.2029, 0.5, 0.5]], "relaxed_in": "LDA", "starting_structure": "a measured one from the Crystallography Open Database", "before_relaxation": {"space_group": "Pm-3m", "cell": {"a": 4.19}, "sites": [["Sr", "1a", 0, 0, 0], ["B", "6f", 0.207, 0.5, 0.5]]}}, "measured": ["Measured at an unlisted temperature: a = 4.190 Å (Wyckoff, The Structure of Crystals, supplement to the second edition, 1935; COD 5910016). Cells that old were often given in kX units, and so may be 0.2% too short. The relaxed volume is 3.9% smaller. In the measured cell, the relaxed fractional coordinates put every atom within 0.02 Å of its measured place."], "notes_on_the_results": {"notes": ["Relaxed SrB₆: space group Pm-3m, 7 atoms in the primitive cell, 10.10 Å³ per atom, 3.58 g/cm³", "Neighbours: Sr has 24 B at 3.04 Å. B has 5 B (1 at 1.68 and 4 at 1.74 Å) and 4 Sr at 3.04 Å.", "Formation energy: −0.463 eV per atom, from fcc Sr (space group Fm-3m) and α-rhombohedral B (space group R-3m).", "Magnetism: no moments survive from a start with parallel spins.", "Band gap (LDA): none, as the valence and conduction bands overlap, by at least 0.07 eV. The density of states at the Fermi level, averaged over about 0.1 eV, is 0.03 per eV per atom."]}, "run_times": {"this_calculation": ["The learned potential PET-MAD, first guess at the structure, which DFT may not use (7 atoms): 11 s on 4 vCPUs (Intel Xeon).", "LDA single point, 5 runs (7 atoms): from 3 s (128 k-points, spin-polarised) to 3 s (256 k-points, light settings) on 4 vCPUs (AMD EPYC), summing to 15 s.", "LDA relaxation (7 atoms, 256 k-points, 6 steps): 3 s on 4 vCPUs (AMD EPYC).", "LDA single point with band energies, 4 runs (7 atoms, 500 k-points): from 3 s (bands at 80 k-points) to 5 s (bands at 347 k-points) on 4 vCPUs (AMD EPYC), summing to 14 s.", "Together these used 2.9 vCPU-minutes."]}}